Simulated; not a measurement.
{"formula": "NH4VO(PO4)·H2O", "space_group": "P2_1", "property": "lattice thermal conductivity", "of": {"temperature_K": 300}, "method": {"name": "the phonons' Boltzmann equation with three-phonon, four-phonon and isotope scattering but none by spins, and wave-like tunnelling between branches, on forces from r²SCAN+U+rVV10", "program": "The DFT code, phono3py 4.13 and FourPhonon 1.3, with our own scripts for the force constants", "known_error": "In our tests near 300 K, some in PBEsol, crystals that were too anharmonic for this method or had imaginary modes came out at 0.3 to 4 times the measured value."}, "notes": ["The forces are those of the ferromagnetic state that was calculated, at 0 K. Heat that the spins carry is left out, and so is their scattering of phonons. That scattering would lower the lattice's part, above all where the spins are disordered. In our test at 300 K, MnF₂, MnO and MnTe, and NiO and Fe₂O₃ with a U, came out at 0.7 to 1.4 times their measured conductivities, but Cr₂O₃ at 3.4 times.", "An element's sites are numbered in the order in which the structure lists them.", "Wavevectors q are in the reciprocal axes of the conventional cell.", "The remaining notes are on the crystal's structure and ground state.", "r²SCAN+U+rVV10 can choose the wrong magnetic order, or give one to a crystal that really has none.", "A U can give moments to a compound with one d electron that really has none, as it does the metal SrVO₃, and VO₂, whose ions really pair."], "caution": "Some of these results are doubtful; see the notes after them.", "structure": {"cell": {"a": 7.666, "b": 4.715, "c": 8.42, "beta": 117.31}, "sites": [["N", "2a", 0.1391, 0, -0.1332], ["H", "2a", 0.0676, 0.0411, 0.419], ["H", "2a", 0.0128, 0.9752, 0.7514], ["H", "2a", 0.1316, 0.18, -0.0665], ["H", "2a", 0.1573, 0.8212, -0.0542], ["H", "2a", 0.243, 0.9339, 0.3807], ["H", "2a", 0.2566, 0.0206, 0.8392], ["V", "2a", 0.3534, 0.4099, 0.5885], ["P", "2a", 0.3867, 0.4648, 0.2198], ["O", "2a", 0.1915, 0.5098, 0.0603], ["O", "2a", 0.1812, 0.1007, 0.4019], ["O", "2a", 0.155, 0.5457, 0.5769], ["O", "2a", 0.3923, 0.5987, 0.396], ["O", "2a", 0.4371, 0.1483, 0.2463], ["O", "2a", 0.4418, 0.133, 0.7852]], "relaxed_in": "r²SCAN+U+rVV10 (U = 1 eV on V)", "starting_structure": "a measured one from the Crystallography Open Database"}, "values": {"conductivity_W_per_m_K": null}, "ground_state": {"method": "r²SCAN+U+rVV10", "program": "dft", "energy_above_hull_meV_per_atom": 19, "magnetic_order": "ferromagnetic", "kind_of_order_is_decided_in_this_method": false}, "notes_on_the_results": {"notes": ["The conductivity isn't settled, since the calculation gives its phonons a mean width of 33.5% of their frequencies, counting none as over 100%, which is too wide for the method, whose limit is 8%. That width may be the method's error, since the crystal has stiff bonds, with phonons up to 3559 cm⁻¹, and where such bonds swing, as in a molecular ion, this method can overstate four-phonon scattering. Without four-phonon scattering, whose calculated rates are unsure once they are so high, the mean width would be 3.4%. The fitted force constants give no imaginary phonon.", "The mesh of phonons is too coarse for it. Much of the heat would pass by tunnelling between modes, which this method overestimates in a crystal of weakly bound layers, chains or molecules. The solution itself came to 1.58 W/(m K), as a mean over directions. That and the figures below may be far off, and count as no values. In our tests, crystals that were too anharmonic mostly came out at 0.4 to 0.9 times their measured conductivities, but CuI at 4 times. The force constants were fitted to the forces in 142 randomly displaced supercells, with Born charges found by perturbation theory with PBEsol+U, on the crystal as relaxed in that, with a U of 2.4 eV on V.", "By direction, the solution came to 1.76 W/(m K) along a, 1.74 along b and 1.30 along c, and its principal values are 1.24, 1.74 and 1.77. The lowest lies 8° from the normal to a and b. The lowest isn't settled, since much of it is tunnelling between modes, which this method overestimates across weakly bound layers or chains. The middle principal value, 1.74, may be too high, since 70% of it is tunnelling between modes, which this method overestimates across weakly bound chains or molecules.", "The heat capacity is 2.32 MJ/(m³ K). In displacements as large as classical thermal motion's, the cubic forces are 16% of the harmonic ones. The strongest bonds set that figure, which says little of a loosely held atom. Over all the modes, most of which carry little heat, the phonons' widths are on average 33.5% of their frequencies, and would be 3.4% without four-phonon scattering. Four-phonon collisions make 65% of the scattering of those that carry the heat.", "Half of the heat is carried by phonons below 59 cm⁻¹, and nine tenths below 228, in a spectrum that reaches 3559 and whose widest gap runs from 1737 to 3004. Half is carried by free paths of over 3.2 nm, in modes that hold 0.70% of the heat capacity. Half is carried by phonons that are faster than 3.0 km/s, and half by those that live longer than 1.0 ps. These medians follow whichever modes still carry the heat, so more scattering can raise them.", "By frequency, in steps of 100 cm⁻¹ from zero, the shares of the heat are 76, 13, 4, 0, 1, 1, 0, 0, 0 and 1%, with 4% above 1000. By branch, counted from the lowest at each wavevector, the first 6 carry 24, 24, 24, 5, 4 and 1%, and the other 84 together 18%.", "These are the 8 modes with the largest shares of the heat on this mesh of 175 wavevectors, each with its number of equivalent wavevectors, its frequency, speed and lifetime, and their joint share: branch 1 at q = (0, 0, 1/5), ×2, 8 cm⁻¹, 6.9 km/s, 3.2 ps, 11.8%; branch 3 at q = (1/5, 0, −1/5), ×2, 56 cm⁻¹, 5.5 km/s, 2.3 ps, 5.4%; branch 3 at q = (1/5, 0, 0), ×2, 54 cm⁻¹, 5.8 km/s, 1.8 ps, 4.8%; branch 2 at q = (1/5, 1/7, −1/5), ×4, 53 cm⁻¹, 3.4 km/s, 2.1 ps, 3.6%; branch 2 at q = (1/5, 1/7, 0), ×4, 51 cm⁻¹, 3.5 km/s, 1.7 ps, 3.1%; branch 2 at q = (1/5, 1/7, 1/5), ×4, 54 cm⁻¹, 3.3 km/s, 2.3 ps, 3.0%; branch 3 at q = (0, 1/7, 0), ×2, 60 cm⁻¹, 4.6 km/s, 1.5 ps, 2.9%; branch 3 at q = (0, 1/7, 1/5), ×4, 62 cm⁻¹, 3.5 km/s, 1.3 ps, 2.3%. The modes nearest Γ also stand for the longer waves that the mesh misses, so their shares, and those of the lowest frequencies, depend on the mesh. The four-phonon rates are sampled at random, so the lifetime and share of a mode that is scattered mostly that way can be far off.", "It would be 86% higher without four-phonon scattering, the same with one isotope of each element, and the same by relaxation times, which treat every collision as resisting the flow. Tunnelling between modes gives 76% of it, or 1.2 W/(m K), which is left out of the shares of the heat above. Our own correction for the longest sound waves, which phono3py's mesh samples poorly, gives 4% of the conductivity. In grains of 100 nm, whose walls scatter every phonon, it is 1.56 W/(m K), or 99% as much. That includes 1.2 W/(m K) of tunnelling, which was calculated again with the walls' scattering added to the modes' widths. Of the heat in those grains, tunnelling aside, half is carried below 60 cm⁻¹ and nine tenths below 237, and the lowest three branches carry 70%. Tunnelling isn't calculated again for the mean values without four-phonon scattering and with one isotope of each element, but is held at 1.2 W/(m K).", "By the fitted force constants, the lowest optical mode at Γ is 74 cm⁻¹, with 62% of its kinetic energy on O (16% on O3 and 15% on O1), 17% on P and 15% on V; and the lowest mode of the waves that double the cell, at q = (1/2, 0, 1/2), is 31 cm⁻¹, with 49% of its kinetic energy on O (11% on O6), 27% on V and 17% on P. Under 40 cm⁻¹ the fit can be off by tens of cm⁻¹, and can hide a weak instability. A mode can be low because its atoms are heavy, so these shares needn't show which atom is held most loosely.", "At 300 K its phonons are strongly damped. Heat then also shifts their frequencies, which is left out, and can change the value by a third or more. The widths and the four-phonon share may be too high, and the conductivity too low, since the crystal has stiff bonds, with phonons up to 3559 cm⁻¹, and where such bonds swing, as in a molecular ion, this method can overstate four-phonon scattering. Hydrogen's zero-point motion is large, and its effect on the force constants is left out. In our test, r²SCAN gave LiH 1.5 times its measured conductivity, and NaH 3 times a pressed pellet's.", "A separate calculation of its harmonic spectrum, by frozen waves, found no imaginary mode at its own wavevectors.", "The remaining notes are on the crystal's structure and ground state.", "The crystal's relaxation moved far from the starting structure.", "Its cell's a ends 13% longer than in the measured structure from which it began, which is beyond the usual error.", "The magnetic order is undecided, since the lowest states are too close to rank with confidence."]}, "run_times": {"this_property": ["Drawing of randomly displaced supercells: 8 s on 4 vCPUs (AMD EPYC).", "r²SCAN+U+rVV10 single point, 146 runs (spin-polarised): from 11 s (120 atoms, 2 k-points) to 69 s (150 atoms, 6 k-points) on 16 vCPUs, summing to 73 min.", "PBEsol+U single point, 2 runs (30 atoms, 45 k-points, spin-polarised): 18 to 28 s each on 4 vCPUs.", "PBEsol+U search for the lowest filling of the orbitals (30 atoms, 12 k-points, spin-polarised, light settings): 21 s on 4 vCPUs (Intel Xeon).", "PBEsol+U relaxation, 3 runs (30 atoms, spin-polarised): from 10 s (36 k-points, 2 steps) to 41 s (45 k-points, 14 steps) on 16 vCPUs (AMD EPYC), summing to 82 s.", "PBEsol+U single point with band energies, 2 runs (30 atoms, 140 k-points, spin-polarised): 40 s (bands at 66 k-points) and 49 s (bands at 94 k-points) on 16 vCPUs.", "PBEsol+U DFPT permittivity and Born charges with their ground state (30 atoms, 50 k-points, further k-points of its own for the field's response, spin-polarised): 51 s on 16 vCPUs (Intel Xeon).", "phono3py and FourPhonon, phonon Boltzmann transport with three-phonon scattering and randomly sampled four-phonon processes, after a fit of force constants to given forces (30 atoms, 175 three-phonon q-points): 24 min on 32 vCPUs (AMD EPYC).", "Together these used 33 vCPU-hours."]}}